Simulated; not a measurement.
{"formula": "Sc2RuSn2", "space_group": "C2/m", "property": "Mössbauer parameters", "of": {"nucleus": "99Ru"}, "method": {"name": "r²SCAN", "program": "dft", "known_error": "In our tests its isomer shifts missed 11 measured ones by 0.06 mm/s on average, of a range of 1.9."}, "notes": ["The parameters are for atoms at rest. Velocities are for the γ ray of 89.4 keV. The coupling is eQVzz, for the excited level's tabulated quadrupole moment Q of +231 mb (Stone, IAEA, INDC(NDS)-0833, 2021).", "The isomer shift is against Ru metal, from the density at the nucleus by a straight line that is fitted to the measured shifts of 11 sites. Four of those are complex ions, which we calculated in salts of our own choice. We haven't compared this nucleus's calculated couplings with measured ones.", "Spin–orbit coupling is left out, which can move the gradients at and beside Sn. In our tests it moved some heavy elements' by next to nothing, and Bi's in Bi₂Se₃ by over half."], "structure": {"cell": {"a": 10.436, "b": 4.283, "c": 10.554, "beta": 114.6}, "sites": [["Sc", "4i", 0.0092, 0, 0.1739], ["Sc", "4i", 0.1796, 0, 0.6339], ["Ru", "4i", 0.284, 0, 0.1793], ["Sn", "4i", 0.3453, 0, 0.9518], ["Sn", "4i", 0.4567, 0, 0.612]], "relaxed_in": "r²SCAN", "starting_structure": "a guess, made by putting other elements into a known structure and scaling its cell"}, "values": {"sites": {"Ru": {"isomer_shift_mm_per_s": -0.28, "quadrupole_coupling_mm_per_s": 0.5, "Vzz_1e21_V_per_m2": 6.46, "asymmetry": 0.0, "Vzz_axis": "towards a neighbouring Sn"}}}, "ground_state": {"method": "r²SCAN", "program": "dft", "energy_above_hull_meV_per_atom": 96, "magnetic_order": "none"}, "notes_on_the_results": {"notes": ["By Löwdin's projections, Ru's d orbitals hold 7.66 electrons, and dxy + dx²−y² − (dxz + dyz)/2 − dz² is −0.05, with z along the axis of Vzz. These counts move charge from anions to cations, so they compare only between sites with like neighbours, and to about 0.03 electron. A positive imbalance makes Vzz more positive, but uneven p orbitals, which aren't counted, often outweigh it."]}, "run_times": {"this_property": ["r²SCAN single point with electric field gradients, 2 runs (10 atoms): 24 s (960 k-points) and 32 s (1,920 k-points) on 16 vCPUs (AMD EPYC).", "r²SCAN single point (10 atoms, 480 k-points): 19 s on 16 vCPUs (AMD EPYC).", "Together these used 20 vCPU-minutes."]}}